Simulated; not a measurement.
{"formula": "Ca3Pt6Si2", "space_group": "Im-3m", "property": "Bader charges", "method": {"name": "r²SCAN, with Bader's analysis of the density", "program": "our DFT code", "known_error": "In our tests on over 100 crystals, our DFT code's and VASP's mean charges of an element differed by 0.01 e in the median, and by about 0.3 e at most, in perchlorates, where our DFT code's match a calculation with all the electrons."}, "notes": ["A Bader charge is not an oxidation state: in a salt it's usually smaller, and in an alloy it also counts how the atoms share the space.", "Our own script averages the atoms' charges, and gives any maximum of the density on a bond between two like atoms of a non-metal or metalloid to those atoms.", "Electrons between the atoms, as in an electride, count as an atom's unless the density has a maximum there.", "The values leave out spin–orbit coupling."], "caution": "The crystal's structure or ground state is in some doubt; see the notes after the results.", "structure": {"cell": {"a": 9.382}, "sites": [["Ca", "12e", 0.2965, 0, 0], ["Pt", "24h", 0, 0.3133, 0.3133], ["Si", "8c", 0.25, 0.25, 0.25]], "relaxed_in": "r²SCAN", "starting_structure": "a calculated one from the Alexandria database"}, "values": {"mean_charges_e": {"Ca": 1.39, "Pt": -0.96, "Si": 0.92}, "mean_basin_volumes_Å3": {"Ca": 13.7, "Pt": 22.3, "Si": 13.2}, "electrons_outside_the_atoms_per_formula_unit": 0.22}, "ground_state": {"method": "r²SCAN", "program": "our DFT code", "energy_above_hull_meV_per_atom": 71, "magnetic_order": "antiferromagnetic"}, "notes_on_the_results": {"notes": ["The density has maxima away from the nuclei, whose 0.22 electrons per formula unit belong to no atom.", "The basins leave out 2% of the cell, where the density is under 0.001 electrons per bohr³ or belongs to no atom.", "The remaining notes are on the crystal's structure and ground state.", "Each spin is spread over several atoms or lies between them. The spin density's absolute value adds up to 0.44 μB per formula unit, and the moments within atomic spheres, without their signs, to 0.08. The state that counts as parallel spins has a net moment of 0.44 μB per formula unit. DFT often gives a metal weak moments that the real one lacks, so this one's may not be real.", "A further run with spin–orbit coupling ended with markedly other moments than the ground state's, which may or may not be the coupling's doing."]}, "run_times": {"this_property": ["Our DFT code, r²SCAN single point with Bader charges (44 atoms, 108 k-points, spin-polarised): 5.6 min on 4 vCPUs (Intel Xeon).", "Our DFT code, r²SCAN single point with Bader charges (44 atoms, 108 k-points, spin-polarised): 7.7 min on 16 vCPUs (Intel Xeon).", "Together these used 2.4 vCPU-hours."]}}